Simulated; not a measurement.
{"formula": "CaY5Rh6", "space_group": "Immm", "property": "plasma frequency and Fermi velocity", "method": {"name": "r²SCAN", "program": "The DFT code and BoltzTraP2 26.3.1", "known_error": "In our tests on 28 metals, its plasma frequencies missed the measured ones by 13% in the median and were mostly too high, most of all in the magnets Fe and FeSn, at 1.7 and 2.6 times the measured."}, "notes": ["BoltzTraP2 interpolated the bands from 2800 irreducible k-points. The sums over the Fermi surface are at 300 K, without spin–orbit coupling. The plasma frequency is Drude's, unscreened. All electrons are taken to have one mean free path λ, which isn't calculated. Correlations that make electrons heavier are left out."], "values": {"plasma_frequency_eV": 4.84, "rms_fermi_velocity_1e5_m_per_s": 7.05, "resistivity_times_mean_free_path_1e-16_ohm_m2": 15.4, "lowest_plasma_frequency_eV": 4.67, "highest_plasma_frequency_eV": 4.94, "resistivity_times_mean_free_path_along_best_axis_1e-16_ohm_m2": 14.9, "resistivity_times_mean_free_path_along_worst_axis_1e-16_ohm_m2": 16.4}, "structure": {"cell": {"a": 4.831, "b": 6.82, "c": 14.447}, "sites": [["Ca", "2a", 0, 0, 0], ["Y", "2d", 0.5, 0, 0.5], ["Y", "4i", 0, 0, 0.3319], ["Y", "4j", 0.5, 0, 0.1626], ["Rh", "4h", 0, 0.2398, 0.5], ["Rh", "8l", 0, 0.255, 0.1699]], "relaxed_in": "r²SCAN", "starting_structure": "a calculated one from the Alexandria database"}, "ground_state": {"method": "r²SCAN", "program": "dft", "energy_above_hull_meV_per_atom": 0, "magnetic_order": "none"}, "notes_on_the_results": {"notes": ["The plasma frequency is 4.94 eV along a, 4.91 along c and 4.67 along b, with a root mean square of 4.84. On their own k-mesh, these sums have 0.36 states per eV and atom at the Fermi level.", "The resistivity times λ is 14.9 × 10⁻¹⁶ Ω m² along c, 15.0 along a and 16.4 along b, with a harmonic mean of 15.4."]}, "run_times": {"this_property": ["r²SCAN single point with band energies, 11 runs (12 atoms, 192 k-points): from 14 s (bands at 65 k-points) to 40 s (bands at 934 k-points) on 16 vCPUs, summing to 5.0 min.", "BoltzTraP2, band interpolation and Boltzmann transport, 5 runs (12 atoms, 8 bands): from 6 s (65 irreducible k-points) to 62 s (2,800 irreducible k-points) on 4 vCPUs (AMD EPYC), summing to 1.7 min.", "Together these used 87 vCPU-minutes."]}}